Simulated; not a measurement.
{"formula": "Sn3N4", "space_group": "Fd-3m", "property": "surface energy and band edges", "of": {"face": "(1 0 0)", "termination": "half a plane of Sn, with 2 N at 1.05 Å beneath it as cut"}, "method": {"name": "r²SCAN on a slab, with HSE06 for the band edges that are marked so", "program": "dft", "known_error": "In our tests on ten faces, ionisation energies were on average 0.4 eV off in HSE06 and 0.8 in r²SCAN, and up to 1.1 and 1.7 too low (MgO), and seven faces' affinities 0.3 and 0.4 eV off on average, and up to 0.9 and 1.2; the surface energy is untested."}, "notes": ["The band edges given are the crystal's own.", "The surface stress is rough: in our test on one face of a metal, it went from 0.8 to 1.9 N/m with the mesh and the thickness.", "The cut leaves half of one plane on each side, and a face that ends in a whole plane can have very different values.", "The cut breaks 14.7 Sn–N (2.10 to 2.18 Å) bonds per nm², for the two new faces together.", "The slab is bare and stoichiometric. A learned potential (PET-OMat) chose its cut and starting positions, from which r²SCAN relaxed it, with its middle held. A reconstruction may have been missed.", "The values leave out spin–orbit coupling."], "caution": "Some of these results are doubtful; see the notes after them.", "values": {"surface_energy_J_per_m2": 1.86, "ionisation_energy_eV": 5.84, "electron_affinity_eV": 4.92, "ionisation_energy_hse06_eV": 6.2, "electron_affinity_hse06_eV": 4.57, "work_function_eV": 5.63, "gap_at_face_eV": 0.0, "tensile_surface_stress_averaged_over_directions_N_per_m": 1.1, "outer_atoms_move_out_from_slab_middle_A": {"Sn": 0.11}}, "measured": ["Measured on Sn3N4 (Fd-3m): ionisation energy 5.9 eV (film)."], "structure": {"origin_choice": 2, "cell": {"a": 9.037}, "sites": [["Sn", "8a", 0.125, 0.125, 0.125], ["Sn", "16d", 0.5, 0.5, 0.5], ["N", "32e", 0.259, 0.259, 0.259]], "relaxed_in": "r²SCAN", "starting_structure": "a calculated one from the Materials Project", "slab": {"atoms": 140, "thickness_A": 22.6, "surface_cell": {"a": 9.04, "b": 9.04, "gamma": 90.0}}}, "ground_state": {"method": "r²SCAN", "program": "dft", "energy_above_hull_meV_per_atom": 89, "magnetic_order": "none"}, "notes_on_the_results": {"notes": ["The face has states of its own at the Fermi level. Moments or a larger reconstruction could open a gap and lower the energy.", "HSE06 was run on a mesh that is coarse for a slab with no gap, so its band edges are less sure.", "Another cut of this face gives 1.78 J/m², as the mean of its two sides.", "Another cut of this face, which the learned potential puts about as low or lower, wasn't calculated to the end or failed a check.", "The remaining notes are on the crystal's structure and ground state.", "At its size, the gap in r²SCAN is typically 20 to 40% too narrow, by our tests, and can be under half the real one."]}, "run_times": {"this_property": ["The learned potential PET-OMat, first guess at the structure, which DFT may not use (14 atoms): 11 s on 4 vCPUs (AMD EPYC).", "The learned potential PET-OMat, screening and relaxations of candidate slabs, 3 runs (at most 128 atoms): from 2.3 min (1 face) to 9.5 min (8 faces) on 16 vCPUs (AMD EPYC), summing to 18 min.", "r²SCAN relaxation in a fixed cell, 3 runs (84 atoms, cell with vacuum): from 45 s (9 k-points, 7 steps) to 3.9 min (8 k-points, 16 steps) on 16 vCPUs, summing to 5.6 min.", "r²SCAN single point, 4 runs: from 15 s (14 atoms, 190 k-points) to 80 s (84 atoms, 10 k-points, cell with vacuum) on 16 vCPUs, summing to 3.4 min.", "r²SCAN relaxation in a fixed cell, 11 runs (cell with vacuum): from 16 s (28 atoms, 16 k-points, 5 steps) to 6.7 min (140 atoms, 18 k-points, 7 steps) on 16 vCPUs (AMD EPYC), summing to 23 min.", "r²SCAN single point, 21 runs: from 14 s (28 atoms, 120 k-points) to 7.2 min (140 atoms, 45 k-points, cell with vacuum) on 16 vCPUs (AMD EPYC), summing to 36 min.", "r²SCAN single point, 5 runs: from 13 s (14 atoms, 175 k-points) to 63 s (14 atoms, 1,215 k-points) on 4 vCPUs (AMD EPYC), summing to 2.6 min.", "r²SCAN single point with band energies (126 atoms, 10 k-points, bands at 14 k-points, cell with vacuum): 4.4 min on 16 vCPUs (AMD EPYC).", "r²SCAN single point with band energies (14 atoms, 5×5×5 k-mesh, bands at 1 k-point): 7 s on 4 vCPUs (AMD EPYC).", "HSE06 single point with band energies (14 atoms, 5×5×5 k-mesh, bands at 1 k-point): 16 s on 16 vCPUs (AMD EPYC).", "HSE06 single point, 5 runs (cell with vacuum): from 69 s (28 atoms, 16 k-points) to 8.4 min (84 atoms, 8 k-points) on 16 vCPUs (AMD EPYC), summing to 28 min.", "Together these used 32 vCPU-hours.", "These runs were for 6 cuts of its faces together."]}}